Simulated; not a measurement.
{"formula": "TiVGe", "space_group": "I4/mmm", "property": "electric field gradients and quadrupole couplings", "method": {"name": "r²SCAN", "program": "dft", "known_error": "In our tests on 74 crystals, none a known magnet or with a U, 83 quadrupole couplings lay typically 10% from the measured ones, but small ones can be far off, and in four salts with nearly degenerate d orbitals Fe's Mössbauer splittings were mostly 1.6 to 3 times too large."}, "notes": ["The gradients are for atoms at rest. Vzz is the tensor's principal value of largest size. A coupling is the size of eQVzz/h, for the isotope's tabulated quadrupole moment Q (Stone, IAEA, INDC(NDS)-0833, 2021).", "The gradients are those of the magnetic state, whose order, uneven filling of the orbitals or slight distortion can give a site a gradient or an asymmetry that the structure's symmetry forbids. Where it makes a site's atoms differ, the largest is given. An NQR line leaves out the hyperfine field of that order, which would split it."], "caution": "Some of these results are doubtful; see the notes after them.", "structure": {"cell": {"a": 3.597, "c": 13.961}, "sites": [["Ti", "4e", 0, 0, 0.1762], ["V", "4c", 0, 0.5, 0], ["Ge", "4e", 0, 0, 0.3644]], "relaxed_in": "r²SCAN", "starting_structure": "a calculated one from the Open Quantum Materials Database"}, "values": {"sites": {"Ti": {"Vzz_1e21_V_per_m2": -2.73, "asymmetry": 0.0, "isotope": "49Ti", "quadrupole_coupling_size_MHz": 16.3, "highest_NQR_line_MHz": 3.49}, "V": {"Vzz_1e21_V_per_m2": -1.42, "asymmetry": 0.06, "Vzz_axis": "at right angles to c", "isotope": "51V", "quadrupole_coupling_size_MHz": 1.78, "highest_NQR_line_MHz": 0.382}, "Ge": {"Vzz_1e21_V_per_m2": -1.8, "asymmetry": 0.0, "isotope": "73Ge", "quadrupole_coupling_size_MHz": 8.53, "highest_NQR_line_MHz": 1.42}}}, "ground_state": {"method": "r²SCAN", "program": "dft", "energy_above_hull_meV_per_atom": 0, "magnetic_order": "antiferromagnetic"}, "notes_on_the_results": {"notes": ["Among the atoms of V, Vzz lies along 2 different directions.", "By Löwdin's projections, V's d orbitals hold 4.01 electrons, and dxy + dx²−y² − (dxz + dyz)/2 − dz² is −0.10, with z along the axis of Vzz. These counts move charge from anions to cations, so they compare only between sites with like neighbours, and to about 0.03 electron. A positive imbalance makes Vzz more positive, but uneven p orbitals, which aren't counted, often outweigh it.", "At Ti and Ge, a coarser mesh of k-points may change the gradient by up to a quarter, or by 0.04 × 10²¹ V/m² where it is small.", "The remaining notes are on the crystal's structure and ground state.", "Only some starts reach its moments, and DFT often gives such a metal moments that the real one lacks, so this one's may not be real."]}, "run_times": {"this_property": ["r²SCAN single point with electric field gradients, 2 runs (12 atoms, spin-polarised): 29 s (484 k-points) and 74 s (972 k-points) on 16 vCPUs (AMD EPYC).", "r²SCAN single point (12 atoms, 512 k-points, spin-polarised): 43 s on 16 vCPUs (AMD EPYC).", "Together these used 39 vCPU-minutes."]}}